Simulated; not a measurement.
{"formula": "Rb3Ca2BiO6", "space_group": "C2/m", "property": "band gap under pressure", "method": {"name": "r²SCAN, from cells of slightly less and more volume with the shape and atoms relaxed, at 0 K", "program": "dft", "known_error": "In our tests of r²SCAN on nine mostly stiff crystals without moments, the gap's dE/d ln V was on average 1.0 eV from the measured one and its dE/dP 7 meV per GPa, though a soft crystal's error per GPa can be many times that."}, "notes": ["The slopes leave out spin–orbit coupling, which can change them.", "The remaining notes are on the crystal's structure and ground state.", "The gap in r²SCAN is typically 20 to 30% too narrow, by our tests."], "values": {"gap_slope_with_pressure_meV_per_GPa": 55.8, "gap_slope_with_log_volume_eV": -4.11, "least_direct_gap_slope_with_log_volume_eV": -3.65, "hydrostatic_bulk_modulus_GPa": 73.6}, "structure": {"cell": {"a": 6.015, "b": 10.414, "c": 6.765, "beta": 107.23}, "sites": [["Rb", "2a", 0, 0, 0], ["Rb", "4g", 0, 0.3283, 0], ["Ca", "4h", 0, 0.1664, 0.5], ["Bi", "2d", 0, 0.5, 0.5], ["O", "4i", 0.2586, 0, 0.6822], ["O", "8j", 0.2116, 0.3486, 0.6793]], "relaxed_in": "r²SCAN", "starting_structure": "a calculated one from the Alexandria database"}, "ground_state": {"method": "r²SCAN", "program": "dft", "energy_above_hull_meV_per_atom": 0, "band_gap_eV": 2.23, "band_gap_with_spin_orbit_eV": 2.26, "magnetic_order": "none"}, "notes_on_the_results": {"notes": ["With 2% less and more volume (steps of 0.02 in ln V), and the shape and atoms relaxed, the pressure changes by +1.54 and −1.40 GPa, which is a bulk modulus of 73.6 GPa. Each 1% of volume changes a by 0.32%, b by 0.32% and c by 0.36%, and the angles too.", "The r²SCAN gap changes by +83 meV when squeezed and by −82 meV when stretched, so dE/d ln V is −4.11 eV and dE/dP is 55.8 meV per GPa.", "The least direct gap changes by +73 meV when squeezed and by −72 meV when stretched, so its dE/d ln V is −3.65 eV and its dE/dP is 49.5 meV per GPa."]}, "run_times": {"this_property": ["r²SCAN relaxation in a fixed cell, 7 runs (12 atoms, 180 k-points): from 11 s (2 steps) to 21 s (5 steps) on 16 vCPUs (Intel Xeon), summing to 1.8 min.", "r²SCAN single point with band energies, 3 runs (12 atoms, 48 k-points, bands at 60 k-points): 17 to 20 s each on 4 vCPUs (Intel Xeon), summing to 56 s.", "Together these used 33 vCPU-minutes."]}}